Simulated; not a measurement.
{"formula": "CaNbIr", "space_group": "P4/nmm", "property": "electric field gradients and quadrupole couplings", "method": {"name": "r²SCAN", "program": "dft", "known_error": "These runs use's own PAW data, which differ from the ground state's."}, "notes": ["The gradients are for atoms at rest. Vzz is the tensor's principal value of largest size. A coupling is the size of eQVzz/h, for the isotope's tabulated quadrupole moment Q (Stone, IAEA, INDC(NDS)-0833, 2021).", "Spin–orbit coupling is left out, which can move the gradients at and beside Ir. In our tests it moved some heavy elements' by next to nothing, and Bi's in Bi₂Se₃ by over half."], "caution": "Some of these results are doubtful; see the notes after them.", "structure": {"origin_choice": 2, "cell": {"a": 4.516, "c": 6.888}, "sites": [["Ca", "2c", 0.25, 0.25, 0.3638], ["Nb", "2a", 0.75, 0.25, 0], ["Ir", "2c", 0.25, 0.25, 0.825]], "relaxed_in": "r²SCAN", "starting_structure": "a calculated one from the Alexandria database"}, "values": {"sites": {"Ca": {"Vzz_1e21_V_per_m2": -1.48, "asymmetry": 0.0, "isotope": "43Ca", "quadrupole_coupling_size_MHz": 1.46, "highest_NQR_line_MHz": 0.312}, "Nb": {"Vzz_1e21_V_per_m2": 6.98, "asymmetry": 0.0, "isotope": "93Nb", "quadrupole_coupling_size_MHz": 54.0, "highest_NQR_line_MHz": 9.0}, "Ir": {"Vzz_1e21_V_per_m2": -14.1, "asymmetry": 0.0, "Vzz_axis": "along c", "isotope": "191Ir", "quadrupole_coupling_size_MHz": 279, "highest_NQR_line_MHz": 140}}}, "ground_state": {"method": "r²SCAN", "program": "dft", "energy_above_hull_meV_per_atom": 16, "magnetic_order": "none"}, "notes_on_the_results": {"notes": ["By Löwdin's projections in the DFT code, Ir's d orbitals hold 7.96 electrons, and dxy + dx²−y² − (dxz + dyz)/2 − dz² is −0.18, with z along the axis of Vzz. These counts move charge from anions to cations, so they compare only between sites with like neighbours, and to about 0.03 electron. A positive imbalance makes Vzz more positive, but uneven p orbitals, which aren't counted, often outweigh it.", "The gradient at Ir is less sure than the known error says.", "At Ca and Nb, a coarser mesh of k-points may change the gradient by up to a quarter, or by 0.04 × 10²¹ V/m² where it is small."]}, "run_times": {"this_property": ["r²SCAN single point with electric field gradients (6 atoms, 2,704 k-points): 65 s on 4 vCPUs (Intel Xeon).", "r²SCAN single point with electric field gradients on a coarser k-mesh as a check (6 atoms, 1,372 k-points): 21 s on 4 vCPUs (Intel Xeon).", "r²SCAN single point (6 atoms, 640 k-points): 14 s on 4 vCPUs (AMD EPYC).", "Together these used 6.7 vCPU-minutes."]}}